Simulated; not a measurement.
{"formula": "Cu2PdF8", "space_group": "C2/m", "property": "relaxed structure and formation energy", "method": {"name": "r²SCAN+U+rVV10 (U = 3 eV on Cu)", "program": "dft", "known_error": "On oxides, oxysalts and halides of mono- and divalent Cu in our tests, each left out of the fit of its elements' energies, it missed measured formation enthalpies by 0.02 eV per atom on average. Its competing phases and elements may have used any of our builds. Put on one zero, their energies agreed within 0.13 meV per atom in nine of ten, but about one magnetic run in fifty ended in another state."}, "notes": ["A learned potential took the relaxation's first steps, and DFT finished it. No distortion of lower symmetry was looked for, except any that an order of spins or orbitals brings, so the crystal may be unstable against one.", "The hull is built from a list of measured and predicted phases of these elements, in the same method. Most of those were relaxed by a learned potential and then loosely by DFT, which in a few left the potential's cell as it was.", "The energies of the metals with a U, and of O₂, F₂ and Cl₂, each have a shift that is fitted to measured formation enthalpies.", "A label such as F1 counts that element's sites, in the structure's order.", "The formation energy is relative to Cu's fitted energy, fcc Pd (ferromagnetic in r²SCAN+rVV10, unlike the real metal; the moments lower that metal by about 10 meV per Pd atom) and F₂'s fitted energy.", "Its gap is called direct or indirect in the zone of the magnetic cell, which is twice as large as the crystal's primitive cell and folds its bands.", "In our tests on five chlorides and bromides, the gap in r²SCAN with a U was up to 1.5 eV too narrow. We have tested no fluoride, whose gap may be several eV too narrow.", "r²SCAN+U+rVV10 can choose the wrong magnetic order, or give one to a crystal that really has none.", "Where Cu is beyond divalent, the gap and the moments can be false: r²SCAN with a U gave both to LaCuO₃, whose films are paramagnetic metals (Wang et al., arXiv:2504.07369, 2025)."], "caution": "Some of these results are doubtful; see the notes after them.", "structure": {"cell": {"a": 7.915, "b": 7.081, "c": 4.833, "beta": 102.77}, "sites": [["Cu", "4i", 0.3234, 0, 0.526], ["Pd", "2a", 0, 0, 0], ["F", "4i", 0.1856, 0, 0.8037], ["F", "4i", 0.4475, 0, 0.2426], ["F", "8j", 0.1306, 0.1744, 0.2703]], "relaxed_in": "r²SCAN+U+rVV10 (U = 3 eV on Cu)", "before_relaxation": {"source": "a calculated one from the Alexandria database", "space_group": "C2/m", "cell": {"a": 7.887, "b": 7.515, "c": 4.996, "beta": 101}, "sites": [["Cu", "4i", 0.3162, 0, 0.518], ["Pd", "2a", 0, 0, 0], ["F", "4i", 0.2037, 0, 0.8207], ["F", "4i", 0.4573, 0, 0.2534], ["F", "8j", 0.1275, 0.1653, 0.2728]]}}, "values": {"formation_energy_eV_per_atom": -1.603, "energy_above_hull_meV_per_atom": 89, "band_gap_eV": 1.94, "gap_is_direct": false, "least_direct_gap_eV": 1.98, "density_g_per_cm3": 4.85, "volume_Å3_per_atom": 12.01, "magnetic_order": "antiferromagnetic", "kind_of_order_is_decided_in_this_method": true, "net_moment_μB_per_formula_unit": 0.0, "dimensions_of_bonding": 2, "is_polar": false, "nearest_neighbours_Å": {"Cu–F": 1.85, "Pd–F": 1.92}, "neighbours": {"Cu": "7 F (5 at 1.85 to 2.13 and 2 at 2.50 Å)", "Pd": "6 F at 1.92 Å [PdF₆ octahedron, angles 80 to 100°]", "F1": "1 Cu at 1.91 Å and 1 Pd at 1.92 Å (Cu–F–Pd 166°)", "F2": "2 Cu at 1.85 and 1.91 Å (99° apart)", "F3": "1 Pd at 1.92 Å and 2 Cu at 2.13 and 2.50 Å"}, "shortest_distances_of_other_pairs_Å": {"Cu–Cu": 2.86, "Cu–Pd": 3.18}, "lowest_mixture_of_other_formulas": [{"formula": "CuPdF6", "space_group": "P-1", "share_of_atoms": 0.727, "formation_energy_eV_per_atom": -1.621, "structure_is_by_analogy": true}, {"formula": "CuF2", "space_group": "P2_1/c", "share_of_atoms": 0.273, "formation_energy_eV_per_atom": -1.88, "structure_is_from": "the Materials Project"}], "energy_above_that_mixture_meV_per_atom": 89}, "notes_on_the_results": {"notes": ["Through its 7 F, Cu shares edges with 3 Cu and 1 Pd, and corners with 3 Pd. Through its 6 F, Pd shares edges with 2 Cu, and corners with 6 Cu.", "The strongest bonds, judged by their lengths, form layers, and the shortest contact between those is Cu–F at 2.50 Å.", "Another structure of this formula, one built by analogy with a form of PdAu₂F₈, in space group P2_1/c, lies 53 meV per atom below the crystal. That structure has a formation energy of −1.657 eV per atom and 11.9 Å³ per atom, and is listed with 22 atoms in its primitive cell. On its own mesh of k-points, that structure's gap is 1.7 eV in r²SCAN+U+rVV10 (a full calculation may find another magnetic order, and a gap that differs by about 1 eV).", "Occupations of the d shells' natural orbitals, out of 1 for each spin, with U = 3 eV on Cu: Cu, majority 0.99 × 4, 0.98 and minority 1.00, 0.99 × 2, 0.98, 0.23.", "The electrons with a U may settle in several states, and this is the lowest that a search found in this cell."]}, "run_times": {"relaxation_and_ground_state": ["The learned potential PET-MAD, first guess at the structure, which DFT may not use (11 atoms): 10 s on 4 vCPUs (AMD EPYC).", "r²SCAN+U+rVV10 single point, 10 runs: from 8 s (11 atoms, 75 k-points, light settings) to 22 s (22 atoms, 24 k-points, spin-polarised, light settings) on 4 vCPUs (AMD EPYC), summing to 2.5 min.", "r²SCAN+U+rVV10 single point, 10 runs (22 atoms, spin-polarised, light settings): from 6 s to 13 s (both of those: 36 k-points) on 16 vCPUs (AMD EPYC), summing to 98 s.", "r²SCAN+U+rVV10 search for the lowest filling of the orbitals, 2 runs (spin-polarised, light settings): 25 s (22 atoms, 12 k-points) and 46 s (11 atoms, 3×3×3 k-mesh) on 4 vCPUs (AMD EPYC).", "r²SCAN+U+rVV10 relaxation, 4 runs (spin-polarised): from 13 s (11 atoms, 324 k-points, 2 steps) to 30 s (22 atoms, 162 k-points, 4 steps) on 16 vCPUs (AMD EPYC), summing to 76 s.", "r²SCAN+U+rVV10 single point with band energies, 3 runs (22 atoms, 162 k-points, spin-polarised): from 24 s (bands at 30 k-points) to 34 s (bands at 78 k-points) on 16 vCPUs (AMD EPYC), summing to 86 s.", "Together these used 85 vCPU-minutes."]}}